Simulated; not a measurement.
{"formula": "InAlN2", "space_group": "Pna2_1", "property": "point defect", "of": {"defect": "interstitial N"}, "method": {"name": "r²SCAN supercell at one k-point, searched from several starting structures in PBEsol, relaxed in VASP, given its energies by single points in our DFT code, corrected for its size, and set against HSE06's band edges", "program": "VASP 6.6.1 for the supercells' structures, with our DFT code for their energies, our DFT code for the band edges and the permittivity, and pydefect 0.10.1 for the correction", "known_error": "This sort of defect wasn't checked systematically, but donors' levels deeper than 0.1 eV were 0.4 eV from measured ones on average, and anion vacancies' 0.6 eV; formation energies were 0.5 eV off for Schottky and Frenkel pairs, nearly all in halides, and a like calculation of neutral oxygen vacancies was 0.8 eV off. All those tests but the oxygen vacancies' had VASP's energies for the supercells, and not our DFT code's. The cells weren't relaxed again in our DFT code, which would usually change the energies only slightly."}, "notes": ["Charges from +3 to −3 were calculated, in a supercell of 64 atoms whose images lie 10.3 Å apart. There, at one mean-value k-point, away from Γ, VASP relaxed 24 defect structures with PBEsol, and then, with r²SCAN, the best at each charge that the defect held. A relaxation stops, often at its first step in the second functional, once it is predicted to gain under 4 meV more in the first or 8 meV in the second, and that gain is counted. One that runs out of steps may have up to 50 meV left. The size correction (after Kumagai and Oba) uses a static permittivity of 9.7 to 11.2 by axis.", "By these energies the crystal can't form from N₂ at 1000 K and 1 bar (−1.03 eV for N), so, of the growths that its competing phases allow, the one that needs the least of that gas is taken, whether or not it is the best. These energies put the crystal 14 meV per atom above its competing phases of other formulas, which is within the functional's error, so it is taken as level with them, which narrows the chemical potentials' range or fixes them. From its element at 0 K, whatever else that would form, it costs 0.20 eV less.", "The remaining notes are on the crystal's structure and ground state.", "The gap in r²SCAN is typically 20 to 30% too narrow, by our tests."], "caution": "Some of these results are doubtful; see the notes after them.", "values": {"host_band_gap_eV": 2.78, "stable_charges": null, "transition_levels": [{"charges": "+3/+2", "above_valence_band_eV": null, "below_conduction_band_eV": null}, {"charges": "+2/+1", "above_valence_band_eV": null, "below_conduction_band_eV": null}, {"charges": "+1/0", "above_valence_band_eV": 2.14, "below_conduction_band_eV": 0.64}], "formation_energy_with_fermi_level_at_valence_band_top_eV": {"+3": 1.39, "+2": null, "+1": 2.18, "0": 4.32, "-1": 7.15}, "formation_energy_with_fermi_level_in_mid_gap_eV": 3.57, "growth_for_these_energies": {"chemical_potentials_from_elements_at_0_K_eV": {"N": -0.2}, "in_equilibrium_with": ["the phases into which the crystal would decompose, in its place", "elemental In", "solid AlN from the Materials Project"]}, "unpaired_electrons": {"+3": 0, "+2": 1, "+1": 2, "0": 1}}, "structure": {"cell": {"a": 5.714, "b": 6.646, "c": 5.359}, "sites": [["In", "4a", 0.0908, 0.1235, 0], ["Al", "4a", 0.0761, 0.6256, 0.0028], ["N", "4a", 0.0596, 0.6032, 0.3545], ["N", "4a", 0.1042, 0.147, 0.4061]], "relaxed_in": "r²SCAN", "starting_structure": "a calculated one from the Materials Project"}, "ground_state": {"method": "r²SCAN", "program": "our DFT code", "energy_above_hull_meV_per_atom": 14, "magnetic_order": "none"}, "notes_on_the_results": {"notes": ["Aligned by the mean electrostatic potential, HSE06's valence-band top lies 0.59 eV below r²SCAN's, and its conduction-band bottom 0.12 eV above r²SCAN's, whose gap is 2.07 eV with the supercell's settings. Unless it is said below, a deep level stays put while those edges move, so its depth changes by that edge's shift.", "The formation energies and levels are from single points in our DFT code with r²SCAN, at the same k-point, on the structures that VASP relaxed: the perfect cell's and the defect's at charges of +3, +2, +1, 0, −1, −2 and −3. The elements' energies are our DFT code's too, as the chemical potentials are. The structures, the spins, the orbitals that decide which states count and the relaxation that follows a capture are VASP's. So are r²SCAN's own gap and band edges above.", "No negative state was found to be stable in the gap (though the crossing (0/−1) lies only 0.05 eV inside the conduction band).", "At a charge of 0, with one unpaired electron and 80% of the atoms' spin on two N, it has 1 N at 1.41 Å, and one N atom has moved 0.8 Å away from it. At a charge of +1, with two unpaired electrons and 79% of the atoms' spin on two N, it has 1 N at 1.30 Å. At a charge of +2, with one unpaired electron and 77% of the atoms' spin on two N, it has 1 N at 1.21 Å. At a charge of +3, it has 2 N at 1.33 to 1.41 Å.", "At a charge of −1 it or the atoms near it can rearrange, but the best such structure that was found misses being stable by 0.05 eV where it comes nearest: it has 1 N at 1.53 Å, and one N atom has moved 0.9 Å away from it.", "The following capture's numbers are only for information, and aren't settled, since the energy of one of its two charges isn't. At a charge of +2 the defect can capture an electron from the conduction-band bottom, which frees 1.99 eV. The atoms then move, by 1.6 amu^½ Å in mass-weighted distance, and give 0.70 eV to phonons, so the emission peaks at 1.29 eV. Of that relaxation, 0.16 eV is the correction for the cell's size, mostly for the ions' polarisation beyond it. The motion and its forces are only those within the cell. By the forces that set off that motion, the phonons' mean energy is 125 meV, and so the Huang–Rhys factor is 5.6. That makes the band 0.70 eV wide at half its height in the cold, and 0.70 eV at 300 K. The two states' parabolas cross 0.60 eV up, which is the classical barrier to capture without light. Any error in HSE06's gap passes into these energies.", "The search stops at a charge of +3, though the defect has more electrons to lose. So a level may be missing, and the formation energy too high where the Fermi level is low.", "A separate search, for the crystal's doping limits, found this defect lower, with a formation energy at the valence-band top of 1.13 eV at a charge of +2 (for a charged state, that is VASP's energy plus the two codes' difference in this study). So which charges are stable isn't settled, nor is any level or energy that this undercuts.", "These numbers aren't settled, and are only for information. The charges that came out stable are +3, +2, +1 and 0. With the Fermi level at the valence-band top, the formation energy came out at 1.39 eV at a charge of +2. Counted from the valence-band top, the runs put the level (+3/+2) at 0.00 eV and the level (+2/+1) at 0.79 eV.", "With the Fermi level at the valence-band top, the formation energy is 12.22 eV at a charge of −2 and 15.85 eV at −3. By these runs those charges are never stable, and in a larger cell the defect may not keep them.", "The size correction reaches 1.8 eV, so the energy at a charge of +3 is less sure. Each charge's spin was chosen in PBEsol, at a k-point that splits degenerate levels, so a higher one may be the true one. Only its likeliest places were calculated, so a lower one may have been missed. Only the nearest neighbours are listed, so longer bonds may be left out. HSE06 often makes so wide a gap too narrow, by a few tenths of an eV or, in the widest, by over 2 eV, so levels may lie further from one edge or both than is given, and one just inside the true gap may be missed. The edges' error also passes into the formation energies of charged states, and of those with a shallow or localised carrier."]}, "run_times": {"this_property": ["Our DFT code, r²SCAN single point, 9 runs: from 12 s (16 atoms, 48 k-points) to 76 s (65 atoms, 1 k-point, spin-polarised, charged cell) on 4 vCPUs (Intel Xeon), summing to 6.4 min.", "Our DFT code, HSE06 single point with band energies (16 atoms, 54 k-points, bands at 2 k-points): 54 s on 16 vCPUs (AMD EPYC).", "Our DFT code, r²SCAN single point with band energies (16 atoms, 108 k-points, bands at 4 k-points): 10 s on 4 vCPUs (AMD EPYC 9R45).", "Our DFT code, r²SCAN DFPT Γ-point phonons, permittivity and Born charges with their ground state (16 atoms, 72 k-points, further k-points of its own for the field's response): 5 s on one H100 GPU.", "pydefect, finite-size charge corrections, 30 runs: 2 to 3 s each on 4 vCPUs, summing to 71 s.", "Its runs, timed or not, include those on the perfect crystal, and any on an element, but not those behind its hull of competing phases."]}}